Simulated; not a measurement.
{"reaction": "Ca(NMe2)2 → Ca(NMe2) + NMe2", "what": "Loss of NMe2 from bis(dimethylamido)calcium as a radical, in the gas", "ligands": {"NMe2": "dimethylamido"}, "about": "Each species is calculated as one uncharged molecule in vacuum, in its lowest form found, whatever its form in a real solid, liquid or vapour. Molecules are chosen to fill series, and some have never been made.", "series": ["Loss of NMe2 from M(NMe2)2 as a radical, in the gas", "Loss of X from CaX2 as a radical, in the gas"], "method": {"program": "The DFT code, in Gaussian basis sets, with all electrons and scalar relativity (X2C).", "structures": "Shapes, conformers and spins were searched with the learned potential OrbMol-v2. The lowest few of each spin were then relaxed in PBE0-D3(BJ), which also gave the harmonic vibrations. That used x2c-TZVPPall on C and H, and the energies' basis on other atoms.", "energies": "Single points on those structures, each with a search for lower electronic states, in x2c-TZVPPall (quadruple zeta from K on) with added diffuse functions, and with no counterpoise correction. Open shells are unrestricted, and so is a singlet where that lowers it. Each species has the spin that is lowest in ωB97M-V, which is the main method. ωB97M(2) is a double hybrid.", "CCSD(T)": "On restricted Hartree–Fock orbitals, in x2c-TZVPPall, plus MP2's change on going to x2c-QZVPPall with added diffuse functions. Hf to Hg instead have cc-pwCVTZ-PP and cc-pwCVQZ-PP, with core potentials. The valence is correlated, with any shells just under it, and the rest is frozen. It isn't extrapolated to a complete basis.", "thermal_terms": "An ideal gas at 1 bar, of rigid rotors with PBE0-D3(BJ)'s unscaled harmonic vibrations. The entropy of modes under about 100 cm⁻¹ is damped by Grimme's formula. Only one conformer counts, so entropies and free energies of floppy molecules are rough. All the methods share these terms, and the spin–orbit shift.", "charges_and_bond_orders": "Intrinsic charges and spin populations come from the DFT code's own form of intrinsic atomic orbitals, and bond orders are Wiberg–Mayer indices in similar orbitals.", "spin_orbit_coupling": "Only degenerate radicals' first-order lowering is counted, from their PBE0 orbitals, or for a free atom from the DFT code's built-in PBE atom."}, "check_against_measurements": "This reaction counts as unchecked, as the check had too few cases like it. On 36 measured main-group bond enthalpies (nearly all to H, halogens or alkyls, and none of them to Ga or In), ωB97M-V is off by a mean of 10 kJ/mol (3.1%), and passes the marks that were set beforehand.", "check_of_the_search": "Of 139 random reactions that were searched again, with 2.5 times the effort and other random starts, 0 of 263 species and 2 of 32 saddles came out over 4 kJ/mol lower. The largest fall in a barrier was 41 kJ/mol (13%). The reaction enthalpies moved by a mean of 0.1 kJ/mol (0.04%). That leaves out 1 whose repeat hadn't ended.", "products_less_reactants": {"enthalpy_at_298_K_kJ_per_mol": {"ωB97M-V": 265.6, "PBE0-D3(BJ)": 246.5, "r²SCAN-D4": 244.8, "ωB97M(2)": 251.2, "CCSD(T)": 263.5}, "agreement": "The 5 values agree on its sign. They span 21 kJ/mol, or 8% of ωB97M-V's.", "its_parts_kJ_per_mol": {"ωB97M-V electronic energy": 270.7, "spin–orbit shift": 0.0, "PBE0-D3(BJ) zero-point energy": -5.6, "heating to 298 K": 0.6}, "PBE0-D3(BJ)_entropy_at_298_K_J_per_mol_K": 172, "ωB97M-V_Gibbs_energy_at_1_bar_kJ_per_mol": {"298 K": 214, "500 K": 178, "700 K": 142}, "D3(BJ)_dispersion's_part_of_PBE0's_value_kJ_per_mol": 7.4}, "the_broken_bond_in_PBE0-D3(BJ)": {"ligand": "NMe2", "distances_Å": {"Ca–N": 2.145}, "bond_order": 0.36, "relaxed_force_constant_N_per_m": 180, "ligand's_intrinsic_charge_e": -0.93, "ligand's_Bader_charge_e": -0.77, "electronic_energy_to_part_the_unrelaxed_fragments_kJ_per_mol": 257, "their_relaxation_afterwards_kJ_per_mol": {"the rest": -3, "the ligand": -4}}, "ceilings_on_the_rate": {"method": "A rough ceiling, as no path was searched: the equilibrium constant, times the rate at which the two products would rejoin if every collision of hard spheres 5 Å across did so, and at most kT/h. A barrier to rejoining, a change of spin or the need to line up makes the real rate lower, perhaps by powers of ten. It's the forward rate alone, in the high-pressure limit, so a small molecule at a reactor's pressure can be far slower, and a surface far faster. The rates aren't checked against measurements, and an error of 10 kJ/mol changes one 8-fold at 300 °C. The methods share their entropies, whose error can be tenfold too, and isn't in the spread.", "200 °C": {"log10_of_the_rate_per_s": {"ωB97M-V": -10.3, "PBE0-D3(BJ)": -8.2, "r²SCAN-D4": -8.0, "ωB97M(2)": -8.7, "CCSD(T)": -10.1}, "spread_across_methods_in_powers_of_ten": 2.3, "in_ωB97M-V": {"set_by": "the products' parting", "ΔH_kJ_per_mol": 264, "log10_of_the_prefactor_of_exp(−ΔH/RT)_per_s": 18.8}}, "300 °C": {"log10_of_the_rate_per_s": {"ωB97M-V": -5.2, "PBE0-D3(BJ)": -3.5, "r²SCAN-D4": -3.3, "ωB97M(2)": -3.9, "CCSD(T)": -5.0}, "spread_across_methods_in_powers_of_ten": 1.9, "in_ωB97M-V": {"set_by": "the products' parting", "ΔH_kJ_per_mol": 262, "log10_of_the_prefactor_of_exp(−ΔH/RT)_per_s": 18.7}}, "400 °C": {"log10_of_the_rate_per_s": {"ωB97M-V": -1.6, "PBE0-D3(BJ)": -0.1, "r²SCAN-D4": 0.0, "ωB97M(2)": -0.5, "CCSD(T)": -1.5}, "spread_across_methods_in_powers_of_ten": 1.6, "in_ωB97M-V": {"set_by": "the products' parting", "ΔH_kJ_per_mol": 261, "log10_of_the_prefactor_of_exp(−ΔH/RT)_per_s": 18.6}}}, "species": [{"species": "Ca(NMe2)2", "name": "bis(dimethylamido)calcium", "formula": "C4H12CaN2", "spin": "singlet", "starts_relaxed": {"by the learned potential": 32, "by DFT, until clearly higher": 3}, "in_PBE0-D3(BJ)": {"bonds_to_the_centre": [{"ligand": "NMe2", "count": 2, "distances_Å": {"Ca–N": 2.145}, "bond_order": 0.36, "relaxed_force_constant_N_per_m": 180, "ligand's_intrinsic_charge_e": -0.93}], "angles_degrees": {"N–Ca–N": [142]}, "centre's_charge_e": {"intrinsic": 1.87, "Bader": 1.55}, "dipole_moment_D": 3.46, "highest_filled_level_eV": -4.85, "orbital_gap_eV": 3.45, "zero_point_energy_kJ_per_mol": 417.5, "entropy_at_298_K_J_per_mol_K": 429, "strongest_harmonic_infrared_bands_[cm⁻¹,km/mol]": [[514, 168], [967, 240], [1261, 176], [2868, 312], [2914, 1067]], "atoms_Å": "Ca 0.000 0.000 0.000; C 1.482 2.445 -0.417; N 1.423 1.179 -1.089; C 2.311 1.166 -2.212; H 1.184 3.302 -1.049; H 0.798 2.475 0.457; H 2.481 2.692 -0.013; H 2.270 0.202 -2.727; H 3.365 1.337 -1.927; H 2.068 1.943 -2.960; C -1.828 -1.921 1.148; N -0.927 -1.934 0.033; C -0.972 -3.201 -0.634; H -1.597 -2.678 1.921; H -2.887 -2.076 0.870; H -1.806 -0.945 1.680; H -1.978 -3.445 -1.022; H -0.287 -3.214 -1.486; H -0.687 -4.042 0.024"}}, {"species": "Ca(NMe2)", "name": "(dimethylamido)calcium", "formula": "C2H6CaN", "spin": "doublet", "⟨S²⟩_in_ωB97M-V": 0.75, "starts_relaxed": {"by the learned potential": 16, "by DFT, until clearly higher": 1}, "in_PBE0-D3(BJ)": {"bonds_to_the_centre": [{"ligand": "NMe2", "count": 1, "distances_Å": {"Ca–N": 2.106}, "bond_order": 0.41, "relaxed_force_constant_N_per_m": 192, "ligand's_intrinsic_charge_e": -0.96}], "centre's_charge_e": {"intrinsic": 0.96, "Bader": 0.76}, "centre's_intrinsic_spin_population": 0.95, "dipole_moment_D": 1.38, "highest_filled_level_eV": -3.92, "orbital_gap_eV": 2.17, "zero_point_energy_kJ_per_mol": 209.1, "entropy_at_298_K_J_per_mol_K": 322, "strongest_harmonic_infrared_bands_[cm⁻¹,km/mol]": [[978, 119], [1208, 47], [2926, 314], [2944, 121], [3020, 100]], "atoms_Å": "Ca 0.000 0.000 0.000; C 0.857 -0.007 -3.034; N 0.268 0.736 -1.955; C -0.115 2.051 -2.390; H 1.766 0.473 -3.437; H 0.170 -0.139 -3.887; H 1.151 -1.014 -2.708; H 0.740 2.644 -2.759; H -0.566 2.624 -1.569; H -0.857 2.031 -3.207"}}, {"species": "NMe2", "name": "dimethylaminyl radical", "formula": "C2H6N", "smiles": "C[N]C", "spin": "doublet", "⟨S²⟩_in_ωB97M-V": 0.754}], "run_times": ["search over shapes, conformers and spins, with the learned potential OrbMol-v2, 3 runs (9 to 19 atoms): 11 to 73 s each on 4 vCPUs (AMD EPYC).", "PBE0-D3(BJ) relaxations and vibrations, in the DFT code (19 atoms): 250 s on 8 vCPUs (AMD EPYC).", "single points in four functionals, with PBE0's charges and bond orders, in the DFT code (19 atoms): 104 s on 8 vCPUs (AMD EPYC).", "PBE0-D3(BJ) relaxations and vibrations, in the DFT code, 2 runs (9 to 10 atoms): 16 to 150 s each on 4 vCPUs (AMD EPYC).", "single points in four functionals, with PBE0's charges and bond orders, in the DFT code, 2 runs (9 to 10 atoms): 31 to 140 s each on 4 vCPUs (AMD EPYC).", "CCSD(T) in a triple-zeta basis, and MP2 in a quadruple-zeta one, in the DFT code (19 atoms): 239 s on 16 vCPUs (Intel Xeon).", "CCSD(T) in a triple-zeta basis, and MP2 in a quadruple-zeta one, in the DFT code, 2 runs (9 to 10 atoms): 28 to 122 s each on 8 vCPUs (AMD EPYC).", "PBE0-D3(BJ) single points of the two unrelaxed fragments, in the DFT code (10 atoms): 12 s on 4 vCPUs (AMD EPYC)."]}